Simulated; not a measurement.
{"property": "binding of a point defect to a dislocation", "host": "SiC", "host_structure": "4H", "dislocation": "basal 90° Shockley partial", "burgers_vector": "1/3⟨1-100⟩, 1.78 Å long", "line": "⟨11-20⟩", "glide_plane": "(0001)", "core": "Si core", "form": "glide set, with the single-period reconstruction, which in r²SCAN lies 0.08 eV/Å above the lowest form found", "defect": "Mg in place of Si", "series": ["Substitutes for Si, and its vacancy, at the basal 90° Shockley partial (Si core; single period) in 4H-SiC, by defect", "Mg in place of Si at the dislocations of 4H-SiC, by dislocation"], "definition": "The defect's energy in the perfect crystal less that at its best place found at the core, each over the same cell without it, so that a positive value means attraction. The defect is defined by the atoms added and removed, and may take any shape. The main value has the Fermi level at the middle of each method's own gap, and on each side the charge that HSE06 makes stable there, among those found. The cores' own bands keep their filling.", "cell": "A periodic cell of 896 atoms, 12.3 Å long along the line, has two straight dislocations of opposite sign, joined by a ribbon of single Shockley stacking fault. Each lies 19 Å from the nearest other, and the cell was strained to cancel its mean stress, except along the line. The two cores are chemically unlike. One dislocation takes the defect.", "method": "Plane-wave PAW DFT in our DFT code, at 0 K, with no vibrations or spin–orbit coupling. Every run has a cutoff of 330 eV (the middle of its fade, and below the program's default for many elements) and Gaussian smearing of 0.01 eV. r²SCAN relaxed the structures, at its own lattice. The values in HSE06 and a dielectric-dependent r²SCAN hybrid (15.1% exact exchange, which is 1/ε∞ in r²SCAN) are single points on those. Each supercell's energy follows our DFT code's search for lower electronic states, magnetic ones included. The reference is a perfect supercell of 896 atoms with the same length along the line. Forces are under 0.02 eV/Å, at the k-point (¼, ¼, ¼). Charged cells have Kumagai and Oba's correction, with r²SCAN's static permittivity (a mean of 10.0), and the two cells are aligned by the potential at the atoms farthest from the cores. A charge counts only where our own test finds its carriers bound to the defect, and not spread through the cell or along a core. A carrier that only a hybrid's own relaxation would trap is missed.", "search": "At the core the learned potential PET-MAD made 57 relaxations, from unlike sites and from random leaps. At each charge of the main search another learned potential relaxed 36 starts. DFT relaxed 26 structures: the lowest of those and some sites picked for their strain or bonding, and at other charges its own lowest and some with a bond opened. The perfect crystal was searched likewise, with 12 in DFT.", "known_errors": "This kind of calculation missed its small check against measurements. In Si, r²SCAN binds neutral O 44% and neutral B 90% more strongly than measured, and neutral Au 53% more weakly, though measurements average over sites. A weaker check of sites, mostly against images of nitride alloys, passed with 9 of 10: in eight cases in GaN, AlN and diamond (four from one experiment) r²SCAN puts the solute on the observed side of the core, as its size alone would, and in GaN it picks the dislocation that gathers more Al, but not the one that gathers more Mg. Binding energies in other hosts, and the charge levels, are unchecked. In 15 repeats, a cell with 1.8 times the atoms changed r²SCAN's binding by 0.025 eV (3%) on average, and by up to 0.08 eV (20%) for a charged dopant in GaAs. In 5, a longer line changed it by 0.016 eV (1%) on average. In 29 random cases, two searches from different seeds, one twice as wide and neither with exchanges of atoms, gave main values within 0.05 eV in 25. For a vacancy and an interstitial in SiC they differed by 0.6 and 0.7 eV (19 and 66%). In 6 cases the energy at some charge differed by over 0.1 eV, so the other charges and the levels are less sure. On 67 bindings in 14 semiconductors, r²SCAN in VASP differed by 0.024 eV (2%) on average, and at most by 0.18 eV (43%), for Cu in InP. That leaves out five in which VASP ended in another spin state, and those in which it gave no value. In 58 tests of r²SCAN, PBEsol and RPBE on small cells, these settings gave forces within 0.5% of those at 600 eV with the default cores.", "doubts": ["Some of these results are doubtful; see the notes after them."], "charge": {"at_the_core": 0, "in_the_perfect_crystal": -2}, "binding_energy_eV": {"r²SCAN": 1.57, "HSE06": 1.81, "dielectric-dependent r²SCAN hybrid": 1.69}, "agreement": "All find attraction. They span 0.24 eV, or 14% of their mean size.", "by_charge": {"+2": {"r²SCAN at the core": "3 C at 2.02–2.04 Å, 0.0 μB, but not stable while the clean core is neutral, so the core itself may hold these carriers", "r²SCAN in the perfect crystal": "leaves holes in a band"}, "+1": {"r²SCAN at the core": "3 C at 2.03–2.06 Å, 1.0 μB", "r²SCAN in the perfect crystal": "4 C at 2.11–2.14 Å, 3.0 μB", "binding_eV": {"r²SCAN": 3.42, "HSE06": 3.69}}, "0": {"r²SCAN at the core": "3 C at 2.01–2.08 Å, 0.0 μB", "r²SCAN in the perfect crystal": "4 C at 2.06–2.14 Å, 2.0 μB", "binding_eV": {"r²SCAN": 2.87, "HSE06": 3.12}}, "−1": {"r²SCAN at the core": "3 C at 2.04–2.08 Å, 1.0 μB", "r²SCAN in the perfect crystal": "4 C at 2.07–2.16 Å, 1.0 μB", "binding_eV": {"r²SCAN": 1.77, "HSE06": 1.87}}, "−2": {"r²SCAN at the core": "4 C at 2.12–2.20 Å, 0.0 μB", "r²SCAN in the perfect crystal": "4 C at 2.08–2.10 Å, 0.0 μB", "binding_eV": {"r²SCAN": 1.0, "HSE06": 1.03}}}, "charge_levels": {"about": "Transitions between the charges that count, in eV above the perfect crystal's valence edge, so with no shallow, hydrogen-like ones. HSE06 has only the charges that r²SCAN makes stable in or near its gap, at the core or in the crystal. The core's are given only within the window in which the clean core stays neutral, as judged by the clean array's bands and by opening a bond to trap two carriers.", "r²SCAN": {"crystal's_gap": 2.61, "in_the_perfect_crystal": {"+1/0": 0.06, "0/−1": 0.43, "−1/−2": 0.89}, "window": [0.51, 2.07], "at_the_core": {"+1/0": 0.62, "0/−1": 1.52, "−1/−2": 1.66}, "binding_eV_with_the_Fermi_level_at_the_window's_ends": [2.89, 1.0]}, "HSE06": {"crystal's_gap": 3.14, "in_the_perfect_crystal": {"+1/0": 0.32, "0/−1": 0.68, "−1/−2": 1.15}, "window": [0.76, 2.61], "at_the_core": {"+1/0": 0.89, "0/−1": 1.93, "−1/−2": 1.99}, "binding_eV_with_the_Fermi_level_at_the_window's_ends": [3.19, 1.03]}}, "by_place": {"about": "r²SCAN's binding at each unlike place that it relaxed, with the charge 0 there and in the perfect crystal. It leaves out 1 where the defect didn't hold that charge or the other dislocation changed, which may be lower. The crystal has hexagonal and cubic sites, and the reference is the lower, so a place of the other sort includes their difference.", "columns": ["x from the core's middle (Å)", "y", "the clean site's volume (% over the crystal's)", "nearest atoms", "binding (eV)"], "rows": [[1.0, 0.6, 10.5, "3 C at 2.01–2.08 Å, with 0 μB, for 2 in the crystal", 2.87], [-1.1, 0.7, 13.2, "3 C at 2.01–2.06 Å, with 0 μB, for 2 in the crystal", 2.81], [3.4, 0.6, -2.8, "3 C at 2.08–2.09 Å, with 0 μB, for 2 in the crystal", 2.31], [-1.4, -2.0, 6.2, "4 C at 2.11–2.16 Å, with 0 μB, for 2 in the crystal", 1.69]]}, "structures_in_r²SCAN": {"about": "Of the main states. Atoms are given in Å from the guest, with z along the line, and at the core y normal to (0001). The crystal's nearest neighbours are 1.89 Å apart. A Löwdin charge depends on its basis, and suits only a comparison of the two places.", "clean_core": {"period_ang": 3.08, "in_6.16_ang_of_line": {"rings_of_3_4_5_or_7_atoms": {"5": 2, "7": 6}, "atoms_without_their_four_usual_neighbours": {"Si bonded to 3 C and 1 Si": 4}}, "shortest_and_longest_bonds_ang": {"Si–C": [1.84, 2.02], "Si–Si": [2.39, 2.39]}, "least_and_greatest_bond_angle_deg": [95, 134]}, "at_the_core": {"ang_from_the_core's_middle": 1.2, "side": "the extra half-plane's (compressed)", "clean_site's_Voronoi_volume_percent_over_the_crystal's": 10.5, "clean_site's_neighbours": {"C": 3, "Si": 1}, "electron's_potential_energy_at_the_clean_site_over_the_far_atoms'_eV": 0.27, "nearest_atoms": "3 C at 2.01–2.08 Å", "ang_off_its_site": 0.31, "host_atoms_that_moved_over_0.3_bonds": 0, "Lowdin_charge_e": 1.57, "moment_added_to_the_cell_muB": 0.0, "atoms": ["Mg 0.00 0.00 0.00", "C 1.00 -0.76 1.57", "C 0.21 2.05 0.01", "C 0.63 -0.69 -1.85", "Si -2.29 0.12 -1.44", "C -2.66 -0.64 0.19", "Si -2.07 0.15 1.88", "Si 0.13 0.11 2.86", "Si 2.52 -0.03 -1.60", "Si 0.49 -2.51 1.55", "Si 0.39 -2.51 -1.60", "Si -0.56 2.56 -1.53", "Si 2.66 -0.08 1.50", "Si -0.59 2.61 1.53", "C -0.57 -3.07 0.01", "Si 1.96 2.51 0.00", "C -2.32 1.93 -1.49"]}, "in_the_perfect_crystal": {"nearest_atoms": "4 C at 2.08–2.10 Å", "ang_off_its_site": 0.03, "host_atoms_that_moved_over_0.3_bonds": 0, "Lowdin_charge_e": 1.58, "moment_added_to_the_cell_muB": 0.0, "charge_correction_eV": 0.28, "atoms": ["Mg 0.00 0.00 0.00", "C 0.99 -0.67 -1.70", "C 0.99 -0.67 1.70", "C -1.98 -0.67 0.00", "C 0.00 2.10 0.00", "Si -1.80 -2.47 0.00", "Si 0.90 -2.47 -1.56", "Si 0.90 -2.47 1.56", "Si 0.03 0.01 -3.07", "Si 0.03 0.01 3.07", "Si -2.68 0.01 -1.52", "Si -2.68 0.01 1.52", "Si 2.66 0.01 -1.56", "Si 2.66 0.01 1.56", "Si -0.88 2.56 -1.52", "Si -0.88 2.56 1.52", "Si 1.76 2.56 0.00", "C 0.00 -3.11 0.00"]}}, "notes_on_the_results": {"doubts": ["With the guest replaced by Si again, the dislocation relaxed up to 0.33 eV below the clean cell in r²SCAN. In every method such a fall is taken off the binding of each state whose core has changed in that way, which the main one's hasn't. A state that is only about halfway there is unsure by the whole fall, and a level includes any difference between its two charges' falls."]}, "run_times": ["r²SCAN relaxation of the host alone in the dipole's cell, with a search for lower electronic states, in our DFT code (896 atoms): 529 s on 32 vCPUs (AMD EPYC).", "a search of a defect's sites and shapes, with the learned potential PET-MAD, 2 runs (896 atoms): 252 to 292 s each on 16 vCPUs (Intel Xeon).", "r²SCAN relaxation of the defect in the dipole's cell, with a search for lower electronic states, in our DFT code, 26 runs (896 atoms): 32 to 202 s each on one H100.", "relaxations with a learned potential, and not DFT, 10 runs (896 atoms): 7 to 17 s each on one shared H100.", "r²SCAN relaxation of the host after the guest has left, in the dipole's cell, with a search for lower electronic states, in our DFT code (896 atoms): 39 s on one H100.", "HSE06 single point of the defect in the dipole's cell, with a search for lower electronic states, in our DFT code, 5 runs (896 atoms): 64 to 72 s each on one H100.", "HSE06 single point of the host alone in the dipole's cell, with a search for lower electronic states, in our DFT code (896 atoms): 61 s on one H200.", "r²SCAN relaxation of carriers that the clean core traps, in the dipole's cell, with a search for lower electronic states, in our DFT code, 2 runs (896 atoms): 951 to 1,239 s each on 32 vCPUs (AMD EPYC).", "HSE06 single point of carriers that the clean core traps, in the dipole's cell, with a search for lower electronic states, in our DFT code (896 atoms): 58 s on one H100.", "dielectric-dependent r²SCAN hybrid single point of the defect in the dipole's cell, with a search for lower electronic states, in our DFT code (896 atoms): 91 s on one H100.", "dielectric-dependent r²SCAN hybrid single point of the host alone in the dipole's cell, with a search for lower electronic states, in our DFT code (896 atoms): 83 s on one H100.", "r²SCAN relaxation of the host alone in the perfect supercell, with a search for lower electronic states, in our DFT code (896 atoms): 455 s on 32 vCPUs (AMD EPYC).", "r²SCAN relaxation of the defect in the perfect supercell, with a search for lower electronic states, in our DFT code, 12 runs (896 atoms): 34 to 203 s each on one H100.", "HSE06 single point of the defect in the perfect supercell, with a search for lower electronic states, in our DFT code, 4 runs (896 atoms): 72 to 100 s each on one H100.", "HSE06 single point of the host alone in the perfect supercell, with a search for lower electronic states, in our DFT code (896 atoms): 61 s on one H200.", "dielectric-dependent r²SCAN hybrid single point of the defect in the perfect supercell, with a search for lower electronic states, in our DFT code (896 atoms): 91 s on one H100.", "dielectric-dependent r²SCAN hybrid single point of the host alone in the perfect supercell, with a search for lower electronic states, in our DFT code (896 atoms): 88 s on one H100."]}